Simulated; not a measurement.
{"formula": "BaAl4Te7", "space_group": "Pc", "property": "electric field gradients and quadrupole couplings", "method": {"name": "r²SCAN+rVV10", "program": "dft", "known_error": "In our tests on 74 crystals, 83 quadrupole couplings of various elements lay typically 10% from the measured ones, and within 25% four times in five, though small ones can be far off."}, "notes": ["The gradients are for atoms at rest. Vzz is the tensor's principal value of largest size. A coupling is the size of eQVzz/h, for the isotope's tabulated quadrupole moment Q (Stone, IAEA, INDC(NDS)-0833, 2021). A site's number counts its element's sites in the structure's order.", "Spin–orbit coupling is left out, which can move the gradients at and beside Te. In our tests it moved some heavy elements' by next to nothing, and Bi's in Bi₂Se₃ by over half.", "The remaining notes are on the crystal's structure and ground state.", "The gap in r²SCAN+rVV10 is typically 20 to 30% too narrow, by our tests.", "With spin–orbit coupling a gap in r²SCAN+rVV10 is usually too narrow, so it needn't be nearer the real one than the gap without."], "caution": "Some of these results are doubtful; see the notes after them.", "structure": {"cell": {"a": 8.322, "b": 7.109, "c": 15.962, "beta": 121.34}, "sites": [["Ba", "2a", 0, 0.1745, 0], ["Al", "2a", 0.0797, 0.3385, 0.3267], ["Al", "2a", 0.33, 0.1393, 0.8243], ["Al", "2a", 0.5588, 0.3281, 0.308], ["Al", "2a", 0.5788, 0.487, 0.0493], ["Te", "2a", 0.0012, 0.0114, 0.78], ["Te", "2a", 0.2392, 0.4859, 0.7427], ["Te", "2a", 0.2533, 0.3973, 0.5125], ["Te", "2a", 0.4503, 0.0096, 0.2171], ["Te", "2a", 0.5817, 0.1333, 0.0108], ["Te", "2a", 0.7528, 0.4773, 0.7466], ["Te", "2a", 0.7918, 0.3413, 0.4964]], "relaxed_in": "r²SCAN+rVV10", "starting_structure": "a calculated one from the Open Quantum Materials Database"}, "values": {"sites": {"Ba": {"Vzz_1e21_V_per_m2": -4.31, "asymmetry": 0.68, "isotope": "137Ba", "quadrupole_coupling_size_MHz": 24.6, "highest_NQR_line_MHz": 13.2}, "Al1": {"Vzz_1e21_V_per_m2": 1.38, "asymmetry": 0.98, "isotope": "27Al", "quadrupole_coupling_size_MHz": 4.9, "highest_NQR_line_MHz": 1.3}, "Al2": {"Vzz_1e21_V_per_m2": 1.92, "asymmetry": 0.16, "Vzz_axis": "towards a neighbouring Te", "isotope": "27Al", "quadrupole_coupling_size_MHz": 6.79, "highest_NQR_line_MHz": 2.03}, "Al3": {"Vzz_1e21_V_per_m2": -1.65, "asymmetry": 0.35, "Vzz_axis": "at 26° to its shortest bond (to Te)", "isotope": "27Al", "quadrupole_coupling_size_MHz": 5.85, "highest_NQR_line_MHz": 1.71}, "Al4": {"Vzz_1e21_V_per_m2": 1.92, "asymmetry": 0.44, "Vzz_axis": "towards a neighbouring Te", "isotope": "27Al", "quadrupole_coupling_size_MHz": 6.8, "highest_NQR_line_MHz": 1.97}, "Te1": {"Vzz_1e21_V_per_m2": -24.5, "asymmetry": 0.66}, "Te2": {"Vzz_1e21_V_per_m2": -18.2, "asymmetry": 0.18}, "Te3": {"Vzz_1e21_V_per_m2": -25.5, "asymmetry": 0.62}, "Te4": {"Vzz_1e21_V_per_m2": -26.0, "asymmetry": 0.49}, "Te5": {"Vzz_1e21_V_per_m2": -27.5, "asymmetry": 0.56}, "Te6": {"Vzz_1e21_V_per_m2": -21.6, "asymmetry": 0.09}, "Te7": {"Vzz_1e21_V_per_m2": -28.7, "asymmetry": 0.53}}}, "ground_state": {"method": "r²SCAN+rVV10", "program": "dft", "energy_above_hull_meV_per_atom": 28, "magnetic_order": "none"}, "notes_on_the_results": {"notes": ["By Löwdin's projections, Al2's p orbital along the axis of Vzz holds 0.56 electrons, and the two across it 0.65 each on average; Al3's p orbital along the axis of Vzz holds 0.66 electrons, and the two across it 0.60 each on average; Al4's p orbital along the axis of Vzz holds 0.56 electrons, and the two across it 0.64 each on average. These counts move charge from anions to cations, so they compare only between sites with like neighbours, and to about 0.03 electron. In our tests an imbalance of under 0.2 electron followed the gradient poorly.", "Where the asymmetry is near 1, Vzz's sign and axis say little.", "The remaining notes are on the crystal's structure and ground state.", "The ground state's band edges weren't searched for again with spin–orbit coupling, so its gap with that may be too wide."]}, "run_times": {"this_property": ["r²SCAN+rVV10 single point with electric field gradients (24 atoms, 48 k-points): 36 s on 16 vCPUs (AMD EPYC).", "r²SCAN+rVV10 single point (24 atoms, 48 k-points): 54 s on 16 vCPUs (AMD EPYC).", "Together these used 24 vCPU-minutes."]}}